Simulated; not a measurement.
{"formula": "RuAu3Zn6", "space_group": "P2_1/m", "property": "Mössbauer parameters", "of": {"nucleus": "99Ru"}, "method": {"name": "r²SCAN", "program": "dft", "known_error": "In our tests its isomer shifts missed 11 measured ones by 0.06 mm/s on average, of a range of 1.9."}, "notes": ["The parameters are for atoms at rest. Velocities are for the γ ray of 89.4 keV. The coupling is eQVzz, for the excited level's tabulated quadrupole moment Q of +231 mb (Stone, IAEA, INDC(NDS)-0833, 2021).", "The isomer shift is against Ru metal, from the density at the nucleus by a straight line that is fitted to the measured shifts of 11 sites. Four of those are complex ions, which we calculated in salts of our own choice. We haven't compared this nucleus's calculated couplings with measured ones.", "Spin–orbit coupling is left out, which can move the gradients at and beside Au. In our tests it moved some heavy elements' by next to nothing, and Bi's in Bi₂Se₃ by over half."], "values": {"sites": {"Ru": {"isomer_shift_mm_per_s": -0.66, "quadrupole_coupling_mm_per_s": -0.16, "Vzz_1e21_V_per_m2": -2.04, "asymmetry": 0.36, "Vzz_axis": "along b"}}}, "structure": {"cell": {"a": 7.4, "b": 4.387, "c": 9.775, "beta": 110.4}, "sites": [["Ru", "2e", 0.1847, 0.25, 0.1214], ["Au", "2e", 0.3861, 0.25, 0.9141], ["Au", "2e", 0.7686, 0.25, 0.5239], ["Au", "2e", 0.9823, 0.25, 0.3249], ["Zn", "2e", 0.1979, 0.25, 0.6263], ["Zn", "2e", 0.3846, 0.25, 0.4102], ["Zn", "2e", 0.5691, 0.25, 0.2246], ["Zn", "2e", 0.6211, 0.25, 0.7495], ["Zn", "2e", 0.8051, 0.25, 0.0314], ["Zn", "2e", 0.9953, 0.25, 0.8359]], "relaxed_in": "r²SCAN", "starting_structure": "a calculated one from the Alexandria database"}, "ground_state": {"method": "r²SCAN", "program": "dft", "energy_above_hull_meV_per_atom": 37, "magnetic_order": "none"}, "notes_on_the_results": {"notes": ["By Löwdin's projections, Ru's d orbitals hold 8.06 electrons, and dxy + dx²−y² − (dxz + dyz)/2 − dz² is −0.13, with z along the axis of Vzz. These counts move charge from anions to cations, so they compare only between sites with like neighbours, and to about 0.03 electron. A positive imbalance makes Vzz more positive, but uneven p orbitals, which aren't counted, often outweigh it."]}, "run_times": {"this_property": ["r²SCAN single point with electric field gradients, 2 runs (20 atoms): 43 s (320 k-points) and 81 s (630 k-points) on 16 vCPUs (Intel Xeon).", "r²SCAN single point (20 atoms, 320 k-points): 87 s on 16 vCPUs (Intel Xeon).", "Together these used 56 vCPU-minutes."]}}